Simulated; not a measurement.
{"formula": "C26H28CoN6O8", "space_group": "P-1", "property": "effective masses", "method": {"name": "r²SCAN+rVV10 without spin–orbit coupling or phonons, as the bare bands' conductivity masses, averaged over each edge's carriers at 300 K", "program": "The DFT code and BoltzTraP2 26.3.1"}, "notes": ["A carrier's mass is the harmonic mean over directions.", "The distance to the next band is the least at one k-point, among the states within 0.1 eV of the edge.", "A density-of-states mass is that of one band with both spins which would hold as many carriers.", "The moments are held in their order, which a real crystal may have lost at 300 K. Another order, even of nearly the same energy, can halve or double a heavy mass.", "Values are capped at 50 mₑ. A heavier mass is only rough, and the interpolation's noise can make it far too light.", "Coordinates of k are in the reciprocal axes of the conventional cell.", "The remaining notes are on the crystal's structure and ground state.", "Without a U, the gap in r²SCAN+rVV10 of a compound with moments on an open d shell can be several times too narrow.", "r²SCAN+rVV10 can choose the wrong magnetic order, or give one to a crystal that really has none."], "caution": "Some of these results are doubtful; see the notes after them.", "values": {"electron_mass_mₑ": 14, "electron_masses_by_direction_mₑ": {"at 5° from [1−1−1]": 8.8, "at 32° from [01−1]": 13, "at 18° from a": 30}, "electron_density_of_states_mass_mₑ": 5.0, "effective_density_of_conduction_states_at_300_K_per_cm3": 2.8e+20, "conduction_bottom_at": "zone-boundary point k = (0.5, 0, 0.5)", "distance_to_the_next_conduction_band_of_its_spin_eV": 0.0, "distance_to_the_conduction_bottom_of_the_other_spin_eV": 0.06, "hole_mass_mₑ": "over 50", "hole_masses_by_direction_mₑ": {"at 11° from the normal to the ac plane": "over 50", "at 22° from a": "over 50", "at 6° from c": "over 50"}, "hole_density_of_states_mass_mₑ": 11, "effective_density_of_valence_states_at_300_K_per_cm3": 9.2e+20, "valence_top_at": "zone-boundary point k = (0, 0, 0.5)", "distance_to_the_next_valence_band_of_its_spin_eV": 0.09, "distance_to_the_valence_top_of_the_other_spin_eV": 0.32}, "structure": {"cell": {"a": 7.019, "b": 7.554, "c": 12.977, "alpha": 83.83, "beta": 76.97, "gamma": 73.21}, "sites": [["N", "2i", 0.0799, 0.7226, 0.6117], ["N", "2i", 0.1136, 0.7168, 0.9611], ["N", "2i", 0.3818, 0.2791, 0.0795], ["H", "2i", 0.0906, 0.7826, 0.8046], ["H", "2i", 0.1292, 0.4026, 0.3208], ["H", "2i", 0.1073, 0.2899, 0.575], ["H", "2i", 0.1505, 0.6256, 0.1129], ["H", "2i", 0.1771, 0.5895, 0.2839], ["H", "2i", 0.1906, 0.919, 0.1457], ["H", "2i", 0.1835, 0.9514, 0.3726], ["H", "2i", 0.2755, 0.0865, 0.083], ["H", "2i", 0.3125, 0.4786, 0.7406], ["H", "2i", 0.3638, 0.3338, 0.1508], ["H", "2i", 0.3897, 0.3482, 0.4345], ["H", "2i", 0.4562, 0.2379, 0.8714], ["H", "2i", 0.4692, 1.0091, 0.234], ["H", "2i", 0.526, 0.2002, 0.0533], ["Co", "1a", 0, 0, 0], ["C", "2i", 0.1305, 0.1206, 0.7691], ["C", "2i", 0.1556, 0.6756, 0.859], ["C", "2i", 0.1876, 0.5872, 0.0313], ["C", "2i", 0.2161, 0.7561, 0.5523], ["C", "2i", 0.2627, 0.2381, 0.5859], ["C", "2i", 0.2788, 0.5053, 0.824], ["C", "2i", 0.302, 0.1411, 0.6802], ["C", "2i", 0.3116, 0.4115, 0.003], ["C", "2i", 0.3383, 0.8997, 0.3838], ["C", "2i", 0.3591, 0.3721, 0.8961], ["C", "2i", 0.3804, 0.7957, 0.4761], ["C", "2i", 0.4202, 0.2713, 0.5074], ["C", "2i", 0.5023, 0.0694, 0.6935], ["O", "2i", 0.0471, 0.8363, 0.2494], ["O", "2i", 0.1754, 0.0636, 0.8578], ["O", "2i", 0.2407, 0.4571, 0.2915], ["O", "2i", 0.2431, 0.97, 0.0745]], "relaxed_in": "r²SCAN+rVV10", "starting_structure": "a measured one from the Crystallography Open Database"}, "ground_state": {"method": "r²SCAN+rVV10", "program": "dft", "energy_above_hull_meV_per_atom": 176, "magnetic_order": "ferromagnetic", "kind_of_order_is_decided_in_this_method": false}, "notes_on_the_results": {"notes": ["Holes, whose edge lies at the zone-boundary point k = (0, 0, 0.5): 75 mₑ at 11° from the normal to the ac plane, 270 at 22° from a and 810 at 6° from c, with a harmonic mean of 160. Their density-of-states mass, that of one band with both spins which would hold as many carriers as all their valleys do, is 11.0 mₑ. At the edge's own wavevector, the next band of its spin lies 0.12 eV lower. Among the states within 0.1 eV of the edge, that vertical distance falls to about 0.09 eV. The other spin's edge lies about 0.32 eV lower.", "HSE06 puts the valence top at zone-boundary point k = (0.5, 0, 0.5), so the holes' masses may differ from these.", "The gap of these bands, 1.55 eV, is well under HSE06's, 3.31, but HSE06 can overstate the gaps of such compounds, so either may be the nearer.", "The remaining notes are on the crystal's structure and ground state.", "Its volume ends 6% smaller than in the measured structure from which it began. The calculation leaves out thermal and zero-point expansion.", "The magnetic order is undecided, since the lowest states are too close to rank with confidence. The spins lie 7.0 Å or more apart and hardly couple, so they would be paramagnetic at all but the lowest temperatures."], "on_the_method": {"known_error": "We have no test on magnets or on crystals of molecules or on bands as narrow as its electrons' and holes', whose masses depend strongly on the functional, and whose real carriers often hop as small polarons."}}, "run_times": {"this_property": ["r²SCAN+rVV10 single point with band energies, 5 runs (69 atoms, 80 k-points, spin-polarised): from 87 s (bands at 68 k-points) to 4.5 min (bands at 208 k-points) on 16 vCPUs, summing to 13 min.", "BoltzTraP2, band interpolation and Boltzmann transport (69 atoms, 8 bands, 288 irreducible k-points): 4 s on 4 vCPUs (AMD EPYC).", "Together these used 3.4 vCPU-hours."]}}